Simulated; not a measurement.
{"formula": "FeZr6Cl14", "space_group": "Cmce", "property": "phonon spectrum", "method": {"name": "harmonic phonons by finite displacements in r²SCAN+rVV10", "program": "The DFT code for the forces and phonopy 4.13 for the interpolation, with our own scripts for the force constants and sums", "known_error": "In our tests of r²SCAN on insulators without moments, the highest optical frequency at Γ, without any longitudinal shift, was typically 1.3% from the measured one (91 crystals) and the entropy at 298 K 1.2% (62), with nine in ten within about 6 and 4%, but one soft polar mode was 30% too low."}, "notes": ["The force constants are from frozen waves at 6 distinct wavevectors, on a superlattice that is at least 19 Å across.", "The LO–TO splitting is from Born charges and ε∞ found by perturbation theory with r²SCAN.", "The optical frequencies at Γ are without the shift of the longitudinal modes.", "The sums over the modes are given whether or not the crystal survives to each temperature, and leave out anharmonicity and thermal expansion.", "An instability between the calculated wavevectors could be missed, as could a weak one to a uniform strain.", "The Debye temperature is that of a Debye spectrum with the same mean frequency, and can lie far from the usual one, which rests on the sound waves.", "The dispersion's lines are in the reciprocal axes of the conventional cell, and run from Γ up to the wave that doubles the primitive cell. A point with * is interpolated, which is least sure for the lowest branches, and can make a real mode imaginary. At ζ = 0 the longitudinal modes have their shift for that direction. Only the lowest and the highest modes are listed, and … stands for the rest.", "Wavevectors q are in the reciprocal axes of the conventional cell.", "The remaining notes are on the crystal's structure and ground state.", "The gap of a halide in r²SCAN+rVV10 is typically 25 to 35% too narrow, by our tests."], "structure": {"cell": {"a": 14.314, "b": 12.76, "c": 11.774}, "sites": [["Fe", "4a", 0, 0, 0], ["Zr", "8f", 0, 0.155, 0.1131], ["Zr", "16g", 0.1219, 0.0739, 0.8809], ["Cl", "8d", 0.2536, 0, 0], ["Cl", "8e", 0.25, 0.3401, 0.25], ["Cl", "8f", 0, 0.1571, 0.7398], ["Cl", "16g", 0.1245, 0.0868, 0.2487], ["Cl", "16g", 0.1241, 0.2455, 0.9927]], "relaxed_in": "r²SCAN+rVV10", "starting_structure": "a calculated one from the Materials Project"}, "values": {"has_imaginary_modes": false, "highest_frequency_cm-1": 386, "optical_frequencies_at_gamma_cm-1": [34, 44, 50, 51, 58, 58, 59, 60, 64, 83, 87, 90, 91, 93, 96, 96, 99, 99, 100, 103, 104, 106, 106, 106, 107, 109, 110, 111, 117, 119, 120, 121, 124, 124, 124, 125, 127, 129, 129, 132, 133, 135, 139, 145, 145, 145, 146, 147, 148, 150, 151, 153, 156, 159, 182, 186, 189, 192, 194, 198, 198, 200, 200, 200, 209, 211, 212, 214, 214, 215, 218, 219, 221, 222, 222, 224, 224, 225, 227, 227, 227, 229, 235, 239, 241, 243, 246, 247, 248, 248, 249, 251, 252, 257, 258, 263, 267, 275, 276, 277, 284, 287, 288, 291, 292, 298, 299, 301, 302, 303, 305, 309, 315, 319, 325, 326, 329, 358, 358, 365, 365, 374, 380], "highest_longitudinal_frequency_at_gamma_cm-1": 386, "frequencies_at_zone_boundary_cm-1": {"q = (0, 0, 1/2)": [30, 30, 33, 33, 45, 45, 50, 50, 57, 57, 57, 57, 86, 86, 91, 91, 92, 92, 98, 98, 101, 101, 104, 104, 106, 106, 107, 107, 110, 110, 113, 113, 120, 120, 121, 121, 123, 123, 126, 126, 130, 130, 131, 131, 139, 139, 143, 143, 145, 145, 148, 148, 149, 149, 158, 158, 176, 176, 179, 179, 192, 192, 198, 198, 202, 202, 207, 207, 208, 208, 214, 214, 219, 219, 222, 222, 223, 223, 225, 225, 227, 227, 231, 231, 235, 235, 237, 237, 239, 239, 247, 247, 253, 253, 255, 255, 259, 259, 268, 268, 274, 274, 281, 281, 290, 290, 292, 292, 299, 299, 299, 299, 308, 308, 319, 319, 321, 321, 323, 323, 361, 361, 368, 368, 381, 381], "q = (1/2, 1/2, 1/2)": [31, 31, 39, 39, 46, 46, 49, 49, 54, 54, 57, 57, 89, 89, 90, 90, 91, 91, 98, 98, 101, 101, 101, 101, 106, 106, 108, 108, 111, 111, 115, 115, 120, 120, 122, 122, 123, 123, 127, 127, 127, 127, 131, 131, 135, 135, 145, 145, 148, 148, 149, 149, 151, 151, 153, 153, 171, 171, 186, 186, 192, 192, 198, 198, 201, 201, 204, 204, 214, 214, 215, 215, 216, 216, 217, 217, 223, 223, 224, 224, 226, 226, 229, 229, 240, 240, 241, 241, 242, 242, 247, 247, 251, 251, 252, 252, 256, 256, 266, 266, 276, 276, 281, 281, 290, 290, 293, 293, 294, 294, 302, 302, 310, 310, 314, 314, 322, 322, 323, 323, 358, 358, 366, 366, 382, 382], "q = (1, 0, 0)": [31, 36, 36, 43, 43, 45, 47, 49, 58, 58, 59, 61, 85, 89, 90, 92, 93, 93, 98, 99, 99, 100, 100, 102, 103, 105, 106, 108, 109, 112, 113, 114, 119, 119, 120, 121, 124, 124, 125, 126, 126, 128, 130, 133, 135, 141, 144, 146, 147, 148, 150, 152, 152, 153, 155, 155, 158, 172, 183, 190, 192, 194, 196, 199, 199, 204, 207, 208, 211, 213, 213, 214, 217, 217, 218, 220, 220, 222, 224, 225, 225, 226, 229, 232, 235, 238, 240, 241, 242, 243, 246, 247, 247, 253, 253, 254, 255, 257, 265, 268, 271, 277, 283, 285, 288, 288, 292, 295, 300, 300, 303, 306, 306, 308, 311, 312, 313, 320, 327, 328, 359, 359, 365, 374, 378, 382], "q = (1/2, 1/2, 0)": [35, 35, 38, 38, 48, 48, 50, 50, 51, 51, 56, 56, 88, 88, 90, 90, 93, 93, 98, 98, 101, 101, 103, 103, 104, 104, 107, 107, 111, 111, 114, 114, 119, 119, 121, 121, 124, 124, 126, 126, 129, 129, 130, 130, 139, 139, 142, 142, 147, 147, 149, 149, 150, 150, 156, 156, 174, 174, 184, 184, 193, 193, 199, 199, 201, 201, 206, 206, 209, 209, 215, 215, 218, 218, 220, 220, 223, 223, 225, 225, 227, 227, 229, 229, 232, 232, 237, 237, 242, 242, 248, 248, 254, 254, 255, 255, 258, 258, 267, 267, 274, 274, 285, 285, 289, 289, 293, 293, 296, 296, 302, 302, 306, 306, 318, 318, 320, 320, 322, 322, 363, 363, 368, 368, 380, 380], "q = (1, 0, 1/2)": [39, 39, 43, 43, 47, 47, 49, 49, 51, 51, 53, 53, 87, 87, 93, 93, 95, 95, 97, 97, 99, 99, 101, 101, 105, 105, 109, 109, 110, 110, 115, 115, 119, 119, 120, 120, 121, 121, 125, 125, 128, 128, 131, 131, 142, 142, 143, 143, 146, 146, 148, 148, 149, 149, 155, 155, 176, 176, 183, 183, 193, 193, 198, 198, 200, 200, 205, 205, 212, 212, 215, 215, 217, 217, 217, 217, 226, 226, 226, 226, 226, 226, 230, 230, 231, 231, 236, 236, 239, 239, 250, 250, 255, 255, 256, 256, 258, 258, 265, 265, 272, 272, 285, 285, 290, 290, 292, 292, 300, 300, 303, 303, 304, 304, 316, 316, 319, 319, 322, 322, 366, 366, 368, 368, 376, 376]}, "dispersion_cm-1": {"(ζ, 0, 0)": {"ζ = 0": [0, 0, 0, 34, 44, 50, 51, 58, 58, 59, 60, 64, 83, 87, 90, 92, 93, "…", 365, 365, 374, 379, 380], "ζ = 1/2*": [22, 26, 40, 45, 45, 45, 46, 52, 53, 59, 60, 60, 88, 88, 89, 92, "…", 362, 363, 376, 377, 378], "ζ = 1": [31, 36, 37, 43, 43, 45, 47, 49, 58, 58, 59, 61, 85, 89, 90, 92, "…", 359, 365, 374, 378, 382]}, "(0, ζ, 0)": {"ζ = 0": [0, 0, 0, 34, 44, 50, 51, 58, 58, 59, 60, 64, 83, 87, 90, 91, 93, "…", 358, 365, 374, 377, 386], "ζ = 1/2*": [22, 31, 35, 41, 46, 48, 51, 53, 53, 54, 55, 60, 85, 87, 90, "…", 360, 371, 372, 375, 384], "ζ = 1": [31, 36, 37, 43, 43, 45, 47, 49, 58, 58, 59, 61, 85, 89, 90, 92, "…", 359, 365, 374, 378, 382]}, "(0, 0, ζ)": {"ζ = 0": [0, 0, 0, 34, 44, 50, 51, 58, 58, 59, 60, 64, 83, 87, 90, 91, 93, "…", 365, 365, 371, 380, 383], "ζ = 1/4*": [16, 18, 24, 35, 42, 48, 51, 57, 58, 58, 58, 59, 85, 87, 90, "…", 364, 366, 370, 380, 382], "ζ = 1/2": [30, 30, 33, 33, 45, 45, 50, 50, 57, 57, 57, 57, 86, 86, 91, 91, 93, 93, 98, 98, 101, 101, 104, 104, 106, 106, 107, 107, 110, 110, "…", 321, 321, 323, 323, 361, 361, 368, 368, 381, 381]}}, "density_of_states": {"bin_width_cm-1": 20, "percent_of_modes": [0, 2, 7, 0, 7, 10, 10, 8, 2, 5, 9, 10, 8, 3, 6, 5, 3, 1, 3, 1]}, "mean_frequency_cm-1": 190, "mean_frequency_by_element_cm-1": {"Fe": 327, "Zr": 185, "Cl": 182}, "debye_temperature_of_the_mean_frequency_K": 364, "widest_gap_cm-1": 29, "branch_groups": [{"branches": 12, "range_cm-1": [0, 64], "kinetic_energy_percent": {"Cl": 52, "Zr": 45}}, {"branches": 108, "range_cm-1": [83, 329], "kinetic_energy_percent": {"Cl": 72, "Zr": 27}}, {"branches": 6, "range_cm-1": [358, 386], "kinetic_energy_percent": {"Fe": 78, "Zr": 15}}], "zero_point_energy_meV_per_atom": 35.3, "vibrational_free_energy_meV_per_atom": {"50 K": 35, "100 K": 31, "200 K": 13, "298 K": -15, "600 K": -143, "1000 K": -372}, "vibrational_entropy_J_per_K_mol_atoms": {"50 K": 3.5, "100 K": 10.5, "200 K": 22.9, "298 K": 31.8, "600 K": 48.4, "1000 K": 61.0}, "isochoric_heat_capacity_J_per_K_mol_atoms": {"50 K": 6.3, "100 K": 14.2, "200 K": 21.0, "298 K": 23.0, "600 K": 24.4, "1000 K": 24.8}, "isochoric_specific_heat_at_298_K_J_per_g_K": 0.439, "mean_on_site_force_constant_N_per_m": {"Fe": 380, "Zr": 226, "Cl": 83}, "rms_displacement_along_one_axis_at_298_K_Å": {"Fe": 0.085, "Zr": 0.101, "Cl": 0.133}, "rms_displacement_along_one_axis_at_0_K_Å": {"Fe": 0.036, "Zr": 0.039, "Cl": 0.059}, "rms_displacement_by_axis_at_298_K_Å": {"Fe": {"a": 0.086, "b": 0.085, "c": 0.084}, "Zr": {"a": 0.102, "b": 0.1, "c": 0.1}, "Cl": {"a": 0.133, "b": 0.131, "c": 0.135}}}, "ground_state": {"method": "r²SCAN+rVV10", "program": "dft", "energy_above_hull_meV_per_atom": 0, "magnetic_order": "none"}, "notes_on_the_results": {"notes": ["The zone's boundary is listed only where a wave doubles the cell. The softest mode there has 51% of its kinetic energy on Cl and 45% on Zr, and moves the atoms mostly along a. Cl moves furthest."]}, "run_times": {"this_property": ["r²SCAN+rVV10 single point, 157 runs: from 31 s (42 atoms, 32 k-points) to 7.3 min (84 atoms, 16 k-points) on 16 vCPUs, summing to 5.8 h.", "r²SCAN DFPT permittivity and Born charges with their ground state (42 atoms, 16 k-points, further k-points of its own for the field's response): 91 s on 16 vCPUs (Intel Xeon).", "phonopy, phonon spectrum and thermal properties from given force constants (42 atoms): 8 s on 4 vCPUs (AMD EPYC).", "phonopy, phonon density of states from given force constants (42 atoms): 3 s on 4 vCPUs (AMD EPYC).", "phonopy, phonon dispersion from given force constants (42 atoms): 3 s on 4 vCPUs (AMD EPYC).", "Together these used 93 vCPU-hours."]}}